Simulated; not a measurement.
{"formula": "NbRhGe", "space_group": "P-6m2", "property": "electric field gradients and quadrupole couplings", "method": {"name": "r²SCAN", "program": "dft", "known_error": "In our tests on 74 crystals, 83 quadrupole couplings of various elements lay typically 10% from the measured ones, and within 25% four times in five, though small ones can be far off."}, "notes": ["The gradients are for atoms at rest. Vzz is the tensor's principal value of largest size. A coupling is the size of eQVzz/h, for the isotope's tabulated quadrupole moment Q (Stone, IAEA, INDC(NDS)-0833, 2021)."], "caution": "Some of these results are doubtful; see the notes after them.", "values": {"sites": {"Nb": {"Vzz_1e21_V_per_m2": -8.85, "asymmetry": 0.0, "Vzz_axis": "along c (towards a neighbouring Nb)", "isotope": "93Nb", "quadrupole_coupling_size_MHz": 68.5, "highest_NQR_line_MHz": 11.4}, "Rh": {"Vzz_1e21_V_per_m2": 3.37, "asymmetry": 0.0}, "Ge": {"Vzz_1e21_V_per_m2": 10.7, "asymmetry": 0.0, "isotope": "73Ge", "quadrupole_coupling_size_MHz": 50.7, "highest_NQR_line_MHz": 8.45}}}, "structure": {"cell": {"a": 4.291, "c": 2.873}, "sites": [["Nb", "1a", 0, 0, 0], ["Rh", "1d", "1/3", "2/3", 0.5], ["Ge", "1f", "2/3", "1/3", 0.5]], "relaxed_in": "r²SCAN", "starting_structure": "a calculated one from the Alexandria database"}, "ground_state": {"method": "r²SCAN", "program": "dft", "energy_above_hull_meV_per_atom": 77, "magnetic_order": "none"}, "notes_on_the_results": {"notes": ["By Löwdin's projections, Nb's d orbitals hold 4.26 electrons, and dxy + dx²−y² − (dxz + dyz)/2 − dz² is −0.28, with z along the axis of Vzz. These counts move charge from anions to cations, so they compare only between sites with like neighbours, and to about 0.03 electron. A positive imbalance makes Vzz more positive, but uneven p orbitals, which aren't counted, often outweigh it.", "At Rh and Ge, a coarser mesh of k-points may change the gradient by up to a quarter, or by 0.04 × 10²¹ V/m² where it is small.", "The remaining notes are on the crystal's structure and ground state.", "The crystal lies 77 meV per atom above another structure of this formula, one from the Materials Project in space group Pnma."]}, "run_times": {"this_property": ["r²SCAN single point with electric field gradients (3 atoms, 26,364 k-points): 21 s on 16 vCPUs (Intel Xeon).", "r²SCAN single point with electric field gradients (3 atoms, 10,108 k-points): 27 s on 4 vCPUs (Intel Xeon).", "r²SCAN single point (3 atoms, 5,888 k-points): 25 s on 4 vCPUs (Intel Xeon).", "Together these used 9.1 vCPU-minutes."]}}